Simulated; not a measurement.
{"material": "amorphous SiO₂/largely crystalline HfO₂ with an oxide layer of 75% Dy and 25% Ge", "family": "dipole layers between amorphous silica and largely crystalline hafnia", "design": {"dopant": "Ge", "codopant": "Dy", "share": 75}, "added_cations_1e14_per_cm2": {"Dy": 5.44, "Ge": 1.81}, "method": "Learned potentials made this structure. NEP89 quenched the two films, and PET-MAD relaxed them, and then, with every mass set to 25 u, melted the middle of the stack at 5000 K, held it at 3200 K for 4.5 ps, cooled it to 1400 K in 9 ps and then to 100 K, and relaxed it. r²SCAN in our DFT code at 500 eV (PAW, Γ point, dipole correction) then relaxed it for up to 12 steps, towards 0.12 eV/Å. Atoms tagged 0 stayed where the potentials put them, and those tagged 2 moved as one body. The undoped stacks' and crystalline oxides' values were calculated beforehand in our DFT code, with the same PAW files. A threshold shift is the vacuum step of a blank, which is the same stack with a layer of HfO₂, less this stack's. The learned potential is poor for open 4f shells, so it melted Y in place of Dy, and only the DFT relaxation tells the two apart. There Dy is trivalent, with its 4f electrons held in the core, so their levels are left out of the gap.", "check_against_measurements": "This method missed its check: for six elements, differences between mean shifts were 0.32 V off, where 0.25 was allowed and predicting no change gives 0.44. That supports a large change's direction, and not its size. The other quantities are unchecked. Measured with Dy alone, in other stacks: about −0.25 V from a 1 nm cap, of which an unknown share reached the interface (Van Elshocht et al., Journal of Vacuum Science and Technology B 27, 209, 2009). No measured shift was compared for Ge.", "limits": "There is no silicon channel, gate metal or fixed charge, and the layer was put at the interface by hand. The potentials have no explicit long-range electrostatics. PET-MAD's energies favour large dipoles more than r²SCAN's do, so it probably exaggerates differences between layers. The slab's free faces can set its gap. The melt's height is fixed by an assumed volume for each oxide, which the added thickness mostly repeats.", "note": "This is one small glass. Its step scatters from glass to glass by 0.6 to 1.2 V, depending on the layer, so only the mean of many is a prediction. A state's shares are as our DFT code divides it among the atoms, and another division would give other shares.", "caution": "Some of these results are doubtful; see the notes after them.", "zero_of_the_shifts": "The blank only adds HfO₂ to HfO₂, which should shift nothing, yet its vacuum step lies 0.26 ± 0.05 V from that of the stack with no layer, for an unknown cause. So the zero of these shifts is unsure by about that much, and those from the blank were mostly more negative than the measured ones.", "threshold_shift_of_all_cells_V": {"mean": -0.312, "standard_error": 0.073, "cells": 125, "mean_from_the_stack_with_no_layer": -0.043}, "r2SCAN": {"vacuum_step_hafnia_less_silica_eV": -1.201, "slab_gap_eV": 4.153, "highest_filled_state_shares": {"Si": 0.0, "O": 0.95, "Hf": 0.03, "Dy": 0.01, "Ge": 0.0}, "lowest_empty_state_shares": {"Si": 0.07, "O": 0.6, "Hf": 0.17, "Dy": 0.02, "Ge": 0.14}, "threshold_shift_V": -0.774, "largest_force_left_eV_per_angstrom": 0.074, "dopants": {"Dy": {"effective_coordination_number": 5.78, "oxygen_bond_angstrom": 2.262, "share_of_its_oxygens_on_Si": 0.38, "share_of_its_oxygens_on_Hf": 0.66}, "Ge": {"effective_coordination_number": 4.05, "oxygen_bond_angstrom": 1.769, "share_of_its_oxygens_on_Si": 0.56, "share_of_its_oxygens_on_Hf": 0.44}}, "Si_O_Si_bridges": 40, "oxygens_on_one_Si": 16, "O_O_bonds": 0}, "structure_from_the_learned_potentials": {"cell_angstrom": [10.5, 10.5, 29.0], "elements": "Si Si O O O Si O Si Si O O Si O O Si O O O O O O Si O O Si Si Si Si O O O Si O O O O Si O Si O O O O O Si O O O Si O O Si O Si O O Si O O O Si O Si O O O O O Si O Si O O O O Hf O Hf O Hf O O Hf O Hf Hf O O Hf O O O Hf O Hf O Hf O O O Hf O Hf O Hf Hf O Hf O O O O O O O O O O O O Hf O O O O Hf Hf O O Hf O O O Hf Hf Hf O Hf O O Hf O O O O O Dy Ge O O Dy O Dy Ge O O O Dy O O O Dy Dy O O", "tags": "011011000100011110110110101111011001110111111100100100111010000011000100212111112222122221121212211111221112212111212121221212121222212221112211111111111111111111111", "positions_angstrom": [[5.265, 9.789, 6.117], [7.602, 5.762, 9.246], [8.861, 5.693, 13.719], [4.364, 3.748, 6.522], [8.874, 5.5, 10.28], [1.655, 2.752, 17.921], [2.082, 4.79, 7.172], [4.171, 7.804, 8.13], [0.012, 1.104, 6.844], [3.355, 9.658, 11.92], [4.382, 6.175, 7.85], [0.307, 8.926, 5.852], [2.952, 1.602, 7.327], [5.649, 1.059, 15.852], [9.756, 9.012, 11.162], [3.263, 1.311, 14.558], [3.996, 5.941, 11.333], [5.263, 8.869, 7.494], [6.876, 4.04, 13.408], [7.815, 0.007, 14.026], [6.665, 4.502, 8.643], [4.268, 8.89, 12.992], [1.766, 2.917, 9.057], [0.81, 10.486, 5.956], [8.554, 0.712, 12.835], [8.231, 9.89, 6.089], [9.057, 7.272, 13.809], [5.053, 7.072, 10.823], [1.528, 5.384, 10.389], [10.354, 3.708, 11.372], [0.596, 0.721, 8.342], [6.352, 2.914, 12.408], [10.468, 6.879, 17.822], [3.448, 6.298, 5.481], [4.139, 8.991, 5.191], [7.616, 1.936, 12.206], [2.112, 10.48, 11.339], [5.896, 3.378, 10.943], [2.056, 1.378, 8.66], [8.85, 10.301, 11.523], [9.375, 8.351, 9.709], [10.38, 7.263, 14.901], [6.47, 6.579, 10.159], [3.134, 3.411, 11.452], [10.421, 4.791, 10.228], [4.011, 4.357, 9.382], [1.498, 8.148, 5.061], [10.365, 4.466, 8.649], [4.829, 0.936, 14.491], [6.758, 9.815, 5.431], [2.825, 8.132, 7.272], [5.481, 3.67, 9.396], [8.307, 6.558, 7.942], [2.994, 7.885, 5.664], [4.245, 7.972, 9.719], [2.646, 0.55, 9.904], [3.049, 4.798, 10.638], [8.932, 0.849, 6.481], [9.512, 7.962, 12.41], [9.318, 9.075, 5.163], [3.603, 5.219, 6.742], [0.397, 2.699, 6.733], [4.455, 2.186, 7.128], [5.073, 0.924, 6.291], [5.322, 7.982, 12.142], [0.805, 9.551, 11.179], [5.297, 2.321, 8.527], [10.45, 8.149, 7.271], [1.056, 3.74, 7.842], [3.367, 8.141, 14.065], [9.045, 8.014, 8.1], [8.076, 9.159, 7.522], [2.018, 5.678, 23.879], [0.707, 1.744, 17.069], [9.013, 5.678, 23.876], [8.946, 8.245, 18.556], [5.486, 7.068, 20.059], [3.752, 5.805, 19.905], [8.876, 6.968, 20.033], [7.353, 0.575, 19.649], [9.006, 2.869, 23.935], [2.012, 0.428, 23.885], [0.264, 1.72, 23.513], [0.268, 0.466, 21.929], [3.592, 4.382, 15.614], [9.02, 9.557, 22.416], [9.018, 0.429, 23.887], [0.263, 3.192, 22.127], [3.765, 6.968, 23.511], [7.212, 9.599, 18.27], [5.379, 4.583, 20.307], [5.515, 8.118, 23.938], [7.148, 5.7, 19.737], [5.511, 0.428, 23.872], [2.065, 8.5, 18.655], [7.273, 0.461, 21.929], [2.016, 4.306, 22.408], [7.532, 1.62, 17.746], [2.217, 4.523, 20.263], [3.737, 9.69, 18.437], [3.62, 7.502, 15.918], [2.046, 9.896, 20.321], [9.01, 4.303, 22.409], [7.251, 5.714, 21.929], [5.849, 2.597, 17.474], [3.788, 0.587, 19.854], [1.916, 1.256, 12.381], [5.508, 4.308, 22.412], [2.018, 2.87, 23.936], [3.11, 3.172, 17.264], [2.015, 8.12, 23.937], [5.489, 3.738, 15.88], [0.649, 4.106, 17.977], [5.542, 9.873, 20.253], [7.27, 8.438, 22.126], [9.168, 1.698, 19.701], [5.51, 5.676, 23.89], [8.923, 9.751, 20.229], [3.753, 0.459, 21.924], [8.884, 4.43, 20.106], [5.516, 9.549, 22.408], [5.508, 2.868, 23.936], [2.052, 7.117, 20.019], [3.766, 8.434, 22.118], [7.693, 7.686, 14.59], [3.76, 1.719, 23.505], [0.125, 5.42, 16.12], [3.762, 3.182, 22.111], [3.761, 7.053, 18.088], [7.264, 6.967, 23.513], [0.268, 8.438, 22.116], [0.27, 5.715, 21.924], [7.258, 3.188, 22.117], [0.235, 0.499, 19.837], [0.268, 6.972, 23.507], [2.017, 9.556, 22.41], [3.769, 5.711, 21.927], [5.512, 8.37, 18.554], [1.84, 8.5, 16.57], [0.547, 10.036, 14.681], [7.261, 1.722, 23.507], [9.02, 8.118, 23.939], [5.302, 1.724, 19.22], [2.729, 3.699, 14.006], [6.856, 4.154, 18.253], [7.172, 7.072, 18.106], [7.152, 9.568, 15.759], [3.139, 2.455, 12.875], [9.792, 1.577, 13.424], [5.153, 9.995, 13.836], [6.965, 5.473, 15.198], [1.954, 1.806, 19.282], [0.3, 5.699, 19.729], [0.26, 8.808, 15.799], [0.274, 9.476, 18.569], [2.24, 5.796, 16.058], [5.048, 2.062, 13.12], [0.947, 1.588, 14.868], [5.288, 8.502, 16.465], [8.734, 4.884, 16.466], [9.196, 9.033, 16.564], [8.913, 3.313, 18.164], [9.282, 3.686, 13.138], [0.21, 3.812, 14.936], [4.752, 6.008, 15.227]]}, "structure_after_r2SCAN": {"cell_angstrom": [10.5, 10.5, 29.0], "elements": "Si Si O O O Si O Si Si O O Si O O Si O O O O O O Si O O Si Si Si Si O O O Si O O O O Si O Si O O O O O Si O O O Si O O Si O Si O O Si O O O Si O Si O O O O O Si O Si O O O O Hf O Hf O Hf O O Hf O Hf Hf O O Hf O O O Hf O Hf O Hf O O O Hf O Hf O Hf Hf O Hf O O O O O O O O O O O O Hf O O O O Hf Hf O O Hf O O O Hf Hf Hf O Hf O O Hf O O O O O Dy Ge O O Dy O Dy Ge O O O Dy O O O Dy Dy O O", "tags": "011011000100011110110110101111011001110111111100100100111010000011000100212111112222122221121212211111221112212111212121221212121222212221112211111111111111111111111", "positions_angstrom": [[5.265, 9.789, 6.117], [7.605, 5.757, 9.235], [8.636, 5.6, 13.616], [4.364, 3.748, 6.522], [8.861, 5.474, 10.279], [1.456, 2.613, 17.816], [2.082, 4.79, 7.172], [4.171, 7.804, 8.13], [0.012, 1.104, 6.844], [3.347, 9.647, 11.862], [4.382, 6.175, 7.85], [0.307, 8.926, 5.852], [2.952, 1.602, 7.327], [5.466, 0.945, 15.777], [9.72, 8.932, 11.144], [3.111, 1.073, 14.398], [3.99, 5.919, 11.308], [5.263, 8.869, 7.494], [6.751, 3.864, 13.414], [7.714, -0.074, 13.958], [6.665, 4.502, 8.643], [4.202, 8.802, 12.92], [1.762, 2.912, 9.062], [0.81, 10.486, 5.956], [8.448, 0.621, 12.762], [8.231, 9.89, 6.089], [8.853, 7.17, 13.711], [5.047, 7.044, 10.791], [1.514, 5.377, 10.394], [10.345, 3.672, 11.346], [0.596, 0.721, 8.342], [6.236, 2.789, 12.365], [10.315, 6.763, 17.708], [3.448, 6.298, 5.481], [4.139, 8.991, 5.191], [7.476, 1.802, 12.102], [2.064, 10.385, 11.26], [5.843, 3.373, 10.93], [2.056, 1.378, 8.66], [8.817, 10.225, 11.463], [9.359, 8.298, 9.69], [10.17, 7.155, 14.798], [6.468, 6.578, 10.133], [3.124, 3.422, 11.487], [10.414, 4.777, 10.228], [3.984, 4.34, 9.366], [1.498, 8.148, 5.061], [10.365, 4.466, 8.649], [4.688, 0.8, 14.401], [6.758, 9.815, 5.431], [2.825, 8.132, 7.272], [5.465, 3.677, 9.382], [8.307, 6.558, 7.942], [2.994, 7.885, 5.664], [4.227, 7.964, 9.715], [2.64, 0.478, 9.851], [3.03, 4.779, 10.633], [8.932, 0.849, 6.481], [9.389, 7.865, 12.347], [9.318, 9.075, 5.163], [3.603, 5.219, 6.742], [0.397, 2.699, 6.733], [4.455, 2.186, 7.128], [5.073, 0.924, 6.291], [5.312, 7.94, 12.109], [0.786, 9.412, 11.143], [5.297, 2.321, 8.527], [10.45, 8.149, 7.271], [1.056, 3.74, 7.842], [3.233, 8.028, 13.908], [9.045, 8.014, 8.1], [8.076, 9.159, 7.522], [1.746, 5.465, 23.702], [0.569, 1.612, 16.898], [8.742, 5.465, 23.698], [8.703, 8.089, 18.399], [5.233, 6.867, 19.885], [3.49, 5.602, 19.73], [8.624, 6.782, 19.848], [7.095, 0.403, 19.48], [8.735, 2.655, 23.758], [1.741, 0.214, 23.708], [-0.007, 1.506, 23.336], [-0.003, 0.253, 21.752], [3.383, 4.254, 15.528], [8.748, 9.344, 22.238], [8.747, 0.216, 23.71], [-0.008, 2.979, 21.95], [3.494, 6.754, 23.334], [6.963, 9.44, 18.096], [5.106, 4.373, 20.119], [5.243, 7.904, 23.761], [6.895, 5.532, 19.557], [5.239, 0.214, 23.694], [1.787, 8.291, 18.496], [7.002, 0.247, 21.752], [1.745, 4.092, 22.231], [7.269, 1.491, 17.631], [1.959, 4.317, 20.087], [3.466, 9.5, 18.262], [3.401, 7.368, 15.763], [1.785, 9.688, 20.148], [8.739, 4.09, 22.232], [6.98, 5.501, 21.752], [5.583, 2.465, 17.38], [3.53, 0.377, 19.685], [1.775, 1.194, 12.221], [5.237, 4.094, 22.235], [1.746, 2.657, 23.759], [2.931, 3.072, 17.215], [1.744, 7.907, 23.76], [5.263, 3.602, 15.771], [0.423, 3.942, 17.846], [5.274, 9.658, 20.078], [6.998, 8.225, 21.949], [8.922, 1.507, 19.525], [5.239, 5.462, 23.713], [8.669, 9.559, 20.056], [3.482, 0.245, 21.747], [8.627, 4.238, 19.939], [5.245, 9.336, 22.231], [5.236, 2.655, 23.759], [1.804, 6.918, 19.874], [3.495, 8.221, 21.941], [7.479, 7.58, 14.475], [3.489, 1.505, 23.328], [-0.075, 5.327, 15.996], [3.491, 2.969, 21.933], [3.512, 6.881, 17.929], [6.993, 6.754, 23.336], [-0.003, 8.225, 21.939], [-0.002, 5.502, 21.747], [6.986, 2.975, 21.94], [-0.014, 0.324, 19.676], [-0.003, 6.758, 23.33], [1.746, 9.343, 22.233], [3.498, 5.498, 21.75], [5.255, 8.197, 18.4], [1.628, 8.379, 16.397], [0.357, 9.95, 14.523], [6.989, 1.508, 23.33], [8.749, 7.905, 23.762], [5.068, 1.52, 19.103], [2.458, 3.431, 14.011], [6.631, 4.027, 18.087], [6.926, 6.91, 17.923], [6.93, 9.428, 15.631], [3.013, 2.32, 12.795], [9.667, 1.52, 13.313], [5.099, 9.857, 13.81], [6.769, 5.353, 15.138], [1.716, 1.627, 19.151], [0.049, 5.508, 19.567], [0.054, 8.736, 15.646], [0.027, 9.328, 18.392], [2.018, 5.656, 15.93], [4.916, 1.929, 13.037], [0.815, 1.518, 14.724], [5.054, 8.356, 16.319], [8.539, 4.807, 16.393], [8.983, 8.906, 16.417], [8.676, 3.155, 18.0], [9.133, 3.613, 13.032], [-0.023, 3.716, 14.828], [4.529, 5.863, 15.092]]}, "notes_on_the_results": {"known_limit": "Where our DFT code holds a lanthanide's 4f shell in the core, it uses pslibrary's PAW files with an added f projector. That projector was set by agreement with VASP, so a repeat in VASP isn't wholly independent. "}, "run_times": ["melt and quench of 2 cells with the learned potential PET-MAD, 64 runs (165 atoms): 2,456 to 5,057 s each on 4 vCPUs (AMD EPYC, Intel Xeon).", "r²SCAN relaxation in our DFT code, 128 runs (165 atoms): 150 to 1,393 s each on 16 vCPUs (AMD EPYC, Intel Xeon).", "HSE06 single point in our DFT code, 3 runs (165 atoms): 461 to 1,679 s each on 16 vCPUs (AMD EPYC, Intel Xeon)."]}